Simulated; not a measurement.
{"formula": "ScMoMn4", "space_group": "F-43m", "property": "electric field gradients and quadrupole couplings", "method": {"name": "r²SCAN", "program": "dft", "known_error": "In our tests on 74 crystals, none a known magnet or with a U, 83 quadrupole couplings lay typically 10% from the measured ones, but small ones can be far off, and in four salts with nearly degenerate d orbitals Fe's Mössbauer splittings were mostly 1.6 to 3 times too large."}, "notes": ["The gradients are for atoms at rest. Vzz is the tensor's principal value of largest size. A coupling is the size of eQVzz/h, for the isotope's tabulated quadrupole moment Q (Stone, IAEA, INDC(NDS)-0833, 2021).", "The gradients are those of the magnetic state, whose order, uneven filling of the orbitals or slight distortion can give a site a gradient or an asymmetry that the structure's symmetry forbids. Where it makes a site's atoms differ, the largest is given. An NQR line leaves out the hyperfine field of that order, which would split it.", "The remaining notes are on the crystal's structure and ground state.", "r²SCAN can give a metal moments that are too large, or that the real one lacks, and can choose the wrong order.", "r²SCAN's large moments on Mn made several metals' volumes over 5% too large in our tests."], "caution": "Some of these results are doubtful; see the notes after them.", "values": {"sites": {"Sc": {"Vzz_1e21_V_per_m2": 0.72, "asymmetry": 0.91, "isotope": "45Sc", "quadrupole_coupling_size_MHz": 3.81, "highest_NQR_line_MHz": 0.744}, "Mo": {"Vzz_1e21_V_per_m2": 1.26, "asymmetry": 0.1, "isotope": "95Mo", "quadrupole_coupling_size_MHz": 0.671, "highest_NQR_line_MHz": 0.201}, "Mn": {"Vzz_1e21_V_per_m2": 1.65, "asymmetry": 0.83, "Vzz_axis": "at 66° to its shortest bond (to Mn)", "isotope": "55Mn", "quadrupole_coupling_size_MHz": 13.2, "highest_NQR_line_MHz": 3.58}}}, "structure": {"cell": {"a": 7.124}, "sites": [["Sc", "4a", 0, 0, 0], ["Mo", "4c", 0.25, 0.25, 0.25], ["Mn", "16e", 0.6248, 0.6248, 0.6248]], "relaxed_in": "r²SCAN", "starting_structure": "a calculated one from the Alexandria database"}, "ground_state": {"method": "r²SCAN", "program": "dft", "energy_above_hull_meV_per_atom": 118, "magnetic_order": "antiferromagnetic"}, "notes_on_the_results": {"notes": ["By Löwdin's projections, Mn's d orbitals hold 5.68 electrons, and dxy + dx²−y² − (dxz + dyz)/2 − dz² is +0.05, with z along the axis of Vzz. These counts move charge from anions to cations, so they compare only between sites with like neighbours, and to about 0.03 electron. A positive imbalance makes Vzz more positive, but uneven p orbitals, which aren't counted, often outweigh it.", "At Sc and Mo, a coarser mesh of k-points may change the gradient by up to a quarter, or by 0.04 × 10²¹ V/m² where it is small.", "Where the asymmetry is near 1, Vzz's sign and axis say little.", "The remaining notes are on the crystal's structure and ground state.", "In its magnetic order, a distortion strains the crystal by up to 1.4% and shifts atoms by up to 0.04 Å, which is averaged out in the structure that is given."]}, "run_times": {"this_property": ["r²SCAN single point with electric field gradients, 2 runs (12 atoms, spin-polarised): 31 s (500 k-points) and 59 s (972 k-points) on 16 vCPUs (AMD EPYC).", "r²SCAN single point (12 atoms, 500 k-points, spin-polarised): 41 s on 16 vCPUs (AMD EPYC).", "Together these used 35 vCPU-minutes."]}}